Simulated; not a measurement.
{"material": "amorphous SiO₂/largely crystalline HfO₂ with an oxide layer of Ga", "family": "dipole layers between amorphous silica and largely crystalline hafnia", "design": {"dopant": "Ga", "codopant": null, "share": 50}, "added_cations_1e14_per_cm2": {"Ga": 7.26}, "method": "Learned potentials made this structure. NEP89 quenched the two films, and PET-MAD relaxed them, and then, with every mass set to 25 u, melted the middle of the stack at 5000 K, held it at 3200 K for 4.5 ps, cooled it to 1400 K in 9 ps and then to 100 K, and relaxed it. r²SCAN at 500 eV (PAW, Γ point, dipole correction) then relaxed it for up to 12 steps, towards 0.12 eV/Å. Atoms tagged 0 stayed where the potentials put them, and those tagged 2 moved as one body. The undoped stacks' and crystalline oxides' values were calculated beforehand in the DFT code, with the same PAW files. A threshold shift is the vacuum step of a blank, which is the same stack with a layer of HfO₂, less this stack's.", "check_against_measurements": "This method missed its check: for six elements, differences between mean shifts were 0.32 V off, where 0.25 was allowed and predicting no change gives 0.44. That supports a large change's direction, and not its size. The other quantities are unchecked. No measured shift was compared for Ga.", "limits": "There is no silicon channel, gate metal or fixed charge, and the layer was put at the interface by hand. The potentials have no explicit long-range electrostatics. PET-MAD's energies favour large dipoles more than r²SCAN's do, so it probably exaggerates differences between layers. The slab's free faces can set its gap. The melt's height is fixed by an assumed volume for each oxide, which the added thickness mostly repeats.", "note": "This is one small glass. Its step scatters from glass to glass by 0.6 to 1.2 V, depending on the layer, so only the mean of many is a prediction. A state's shares are as the DFT code divides it among the atoms, and another division would give other shares.", "zero_of_the_shifts": "The blank only adds HfO₂ to HfO₂, which should shift nothing, yet its vacuum step lies 0.26 ± 0.05 V from that of the stack with no layer, for an unknown cause. So the zero of these shifts is unsure by about that much, and those from the blank were mostly more negative than the measured ones.", "threshold_shift_of_all_cells_V": {"mean": 0.137, "standard_error": 0.067, "cells": 128, "mean_from_the_stack_with_no_layer": 0.402}, "r2SCAN": {"vacuum_step_hafnia_less_silica_eV": -2.258, "slab_gap_eV": 3.77, "highest_filled_state_shares": {"O": 0.96, "Si": 0.03, "Hf": 0.01, "Ga": 0.01}, "lowest_empty_state_shares": {"O": 0.55, "Si": 0.04, "Hf": 0.24, "Ga": 0.18}, "threshold_shift_V": 0.255, "largest_force_left_eV_per_angstrom": 0.044, "dopants": {"Ga": {"effective_coordination_number": 4.01, "oxygen_bond_angstrom": 1.871, "share_of_its_oxygens_on_Si": 0.54, "share_of_its_oxygens_on_Hf": 0.54}}, "Si_O_Si_bridges": 37, "oxygens_on_one_Si": 22, "O_O_bonds": 0}, "structure_from_the_learned_potentials": {"cell_angstrom": [10.5, 10.5, 29.0], "elements": "O O Si O Si Si Si O O O O Si O O O O O O O Si O Si O Si O Si Si O O Si O Si O O O O O Si O O Si O Si Si O O Si O O O O Si Si O O O Si O Si O O O O O O O O Si O Si Si O Hf O O Hf O Hf O O Hf O Hf O O O O O Hf Hf O O Hf O O O O Hf O O Hf O O O O O O O Hf Hf O O O O Hf O Hf O Hf Hf O O Hf Hf Hf O O Hf O O Hf O Hf O O O O Hf O Hf O O O O Ga O O Ga Ga O O Ga Ga O O O O Ga Ga O O Ga O O", "tags": "01110001101101101001010101101101101111000100010111111011000110001001110122111111122221211221121121211211112212212122222112221121222221112211212111111111111111111111", "positions_angstrom": [[1.367, 3.552, 9.115], [1.358, 4.829, 11.491], [7.092, 4.518, 9.538], [8.027, 2.199, 12.2], [2.68, 0.043, 7.32], [1.785, 3.06, 7.619], [7.221, 2.867, 6.004], [6.921, 0.425, 14.185], [8.937, 8.635, 10.678], [1.906, 1.447, 7.552], [6.607, 7.667, 11.144], [3.796, 9.402, 12.337], [5.672, 4.278, 8.707], [1.914, 1.735, 13.666], [6.573, 6.861, 18.071], [3.459, 10.0, 8.666], [1.728, 10.317, 15.851], [0.466, 3.497, 6.694], [2.461, 7.602, 8.646], [2.919, 2.792, 16.817], [6.526, 1.433, 5.603], [2.08, 8.914, 14.997], [8.234, 2.994, 7.356], [7.387, 9.013, 10.56], [9.153, 5.465, 6.626], [6.317, 6.252, 12.016], [6.734, 9.736, 13.069], [6.089, 9.77, 6.837], [5.24, 9.109, 13.102], [7.854, 3.059, 16.468], [8.081, 5.749, 8.945], [10.061, 9.837, 10.595], [10.08, 3.153, 10.928], [5.876, 3.805, 6.217], [9.358, 3.704, 16.194], [0.137, 9.82, 12.119], [6.694, 5.068, 11.002], [1.126, 3.446, 10.689], [10.291, 7.312, 7.939], [7.688, 7.738, 7.414], [4.943, 3.433, 7.528], [10.096, 4.379, 13.54], [8.811, 6.591, 7.747], [9.366, 3.856, 6.474], [3.839, 0.305, 6.172], [3.747, 8.614, 10.872], [5.399, 0.698, 6.569], [2.092, 2.245, 11.141], [7.342, 6.128, 13.358], [4.867, 5.991, 12.657], [3.722, 0.494, 12.101], [0.737, 5.383, 12.904], [8.78, 2.243, 10.786], [5.242, 8.067, 8.627], [7.77, 3.065, 9.814], [10.47, 6.777, 12.635], [3.756, 8.474, 9.198], [8.5, 3.417, 5.084], [6.584, 8.789, 8.004], [3.658, 3.17, 15.508], [1.127, 5.214, 16.958], [1.533, 9.385, 7.024], [3.312, 3.668, 7.317], [7.314, 9.8, 9.053], [6.985, 10.226, 11.562], [0.505, 9.265, 9.416], [5.182, 1.82, 7.759], [0.243, 3.895, 16.983], [7.458, 3.341, 14.859], [2.96, 1.891, 12.467], [1.046, 8.33, 8.202], [9.361, 0.779, 10.272], [8.448, 9.73, 22.381], [4.95, 0.665, 23.908], [8.35, 7.004, 20.047], [3.879, 4.702, 13.938], [9.756, 6.721, 18.005], [4.645, 7.061, 16.615], [8.624, 9.466, 20.208], [8.515, 8.868, 16.144], [10.345, 2.48, 19.897], [10.195, 5.598, 22.1], [1.443, 4.479, 22.385], [3.198, 0.342, 22.097], [3.196, 5.589, 22.09], [1.452, 6.838, 19.812], [10.198, 0.347, 22.089], [8.159, 4.456, 20.189], [3.289, 2.859, 19.825], [6.698, 7.065, 23.482], [1.446, 0.664, 23.91], [3.458, 6.563, 18.224], [6.606, 8.113, 19.805], [1.443, 3.106, 23.859], [5.121, 1.785, 19.451], [8.25, 1.845, 19.935], [4.942, 3.107, 23.863], [8.148, 5.705, 18.51], [3.195, 3.063, 21.903], [4.989, 9.549, 20.199], [6.978, 10.155, 16.161], [8.445, 5.918, 23.916], [2.054, 5.413, 13.87], [10.114, 0.909, 18.507], [1.63, 4.162, 20.181], [1.334, 9.426, 20.192], [10.196, 8.32, 21.903], [6.696, 8.319, 21.899], [6.65, 3.143, 19.806], [10.197, 7.068, 23.488], [4.947, 5.916, 23.905], [5.035, 7.044, 20.243], [10.198, 3.071, 21.902], [0.257, 8.907, 17.912], [3.198, 7.062, 23.478], [3.197, 8.315, 21.894], [10.198, 1.814, 23.483], [6.698, 0.346, 22.092], [6.698, 1.812, 23.487], [4.775, 0.127, 18.384], [9.599, 1.073, 14.808], [8.448, 0.664, 23.909], [1.447, 9.729, 22.381], [3.197, 1.812, 23.487], [1.461, 10.459, 18.384], [4.925, 4.138, 20.286], [8.446, 8.359, 23.855], [3.311, 7.895, 19.834], [4.946, 8.357, 23.852], [8.449, 3.106, 23.857], [4.946, 4.474, 22.384], [6.698, 5.594, 22.093], [8.447, 4.481, 22.387], [3.12, 1.425, 17.772], [2.628, 9.043, 13.452], [3.22, 9.332, 18.358], [1.449, 8.358, 23.854], [4.948, 9.728, 22.381], [6.85, 9.893, 18.336], [10.246, 7.971, 19.721], [1.449, 5.917, 23.911], [6.068, 8.245, 15.652], [6.692, 3.067, 21.906], [0.499, 8.284, 14.888], [1.985, 5.448, 18.615], [5.106, 0.063, 16.494], [8.018, 8.703, 13.467], [0.855, 1.22, 14.952], [8.553, 4.939, 14.251], [3.089, 3.857, 18.064], [7.19, 3.884, 17.738], [9.973, 7.835, 16.489], [8.262, 1.802, 13.88], [10.137, 3.798, 18.489], [1.227, 2.614, 16.504], [3.072, 7.976, 15.816], [8.715, 6.285, 15.564], [10.07, 8.436, 13.137], [8.406, 0.298, 18.955], [3.983, 3.099, 12.772], [1.65, 1.549, 19.864], [7.52, 7.478, 14.854], [7.688, 1.505, 16.842], [4.858, 5.575, 15.508]]}, "structure_after_r2SCAN": {"cell_angstrom": [10.5, 10.5, 29.0], "elements": "O O Si O Si Si Si O O O O Si O O O O O O O Si O Si O Si O Si Si O O Si O Si O O O O O Si O O Si O Si Si O O Si O O O O Si Si O O O Si O Si O O O O O O O O Si O Si Si O Hf O O Hf O Hf O O Hf O Hf O O O O O Hf Hf O O Hf O O O O Hf O O Hf O O O O O O O Hf Hf O O O O Hf O Hf O Hf Hf O O Hf Hf Hf O O Hf O O Hf O Hf O O O O Hf O Hf O O O O Ga O O Ga Ga O O Ga Ga O O O O Ga Ga O O Ga O O", "tags": "01110001101101101001010101101101101111000100010111111011000110001001110122111111122221211221121121211211112212212122222112221121222221112211212111111111111111111111", "positions_angstrom": [[1.367, 3.552, 9.115], [1.351, 4.902, 11.441], [7.102, 4.54, 9.535], [8.065, 2.231, 12.132], [2.68, 0.043, 7.32], [1.785, 3.06, 7.619], [7.221, 2.867, 6.004], [7.097, 0.508, 14.125], [8.985, 8.685, 10.701], [1.906, 1.447, 7.552], [6.659, 7.712, 11.081], [3.938, 9.536, 12.266], [5.672, 4.278, 8.707], [2.138, 1.976, 13.559], [6.647, 7.18, 17.902], [3.459, 10.0, 8.666], [1.908, 10.558, 15.709], [0.466, 3.497, 6.694], [2.461, 7.602, 8.646], [3.13, 3.064, 16.664], [6.526, 1.433, 5.603], [2.233, 9.149, 14.877], [8.234, 2.994, 7.356], [7.436, 9.055, 10.543], [9.153, 5.465, 6.626], [6.391, 6.328, 11.97], [6.843, 9.8, 13.043], [6.089, 9.77, 6.837], [5.344, 9.191, 13.07], [8.101, 3.181, 16.403], [8.081, 5.749, 8.945], [10.079, 9.908, 10.554], [10.268, 2.983, 11.07], [5.876, 3.805, 6.217], [9.594, 3.768, 16.058], [0.164, 9.978, 12.071], [6.712, 5.092, 11.002], [1.24, 3.472, 10.697], [10.291, 7.312, 7.939], [7.688, 7.738, 7.414], [4.943, 3.433, 7.528], [10.119, 4.54, 13.525], [8.811, 6.591, 7.747], [9.366, 3.856, 6.474], [3.839, 0.305, 6.172], [3.805, 8.688, 10.855], [5.399, 0.698, 6.569], [2.387, 2.409, 11.052], [7.427, 6.221, 13.309], [4.933, 6.151, 12.6], [3.96, 0.635, 12.052], [0.788, 5.489, 12.863], [8.875, 2.271, 10.75], [5.242, 8.067, 8.627], [7.926, 3.169, 9.799], [10.577, 6.916, 12.617], [3.756, 8.474, 9.198], [8.5, 3.417, 5.084], [6.584, 8.789, 8.004], [3.928, 3.367, 15.374], [1.312, 5.497, 16.726], [1.533, 9.385, 7.024], [3.312, 3.668, 7.317], [7.314, 9.8, 9.053], [7.064, 10.279, 11.534], [0.505, 9.265, 9.416], [5.182, 1.82, 7.759], [0.468, 4.15, 16.792], [7.601, 3.344, 14.82], [3.233, 2.06, 12.384], [1.046, 8.33, 8.202], [9.352, 0.807, 10.15], [8.673, 10.214, 22.195], [5.175, 1.15, 23.722], [8.534, 7.445, 19.721], [3.988, 4.859, 13.86], [10.018, 7.076, 17.795], [4.773, 7.294, 16.518], [8.861, 9.947, 20.033], [8.639, 8.88, 16.007], [10.579, 2.865, 19.748], [10.42, 6.082, 21.913], [1.668, 4.963, 22.199], [3.423, 0.826, 21.91], [3.421, 6.073, 21.904], [1.57, 7.245, 19.662], [10.423, 0.831, 21.902], [8.345, 4.938, 19.928], [3.555, 3.307, 19.656], [6.923, 7.549, 23.295], [1.671, 1.148, 23.723], [3.57, 6.869, 18.133], [6.774, 8.482, 19.64], [1.668, 3.59, 23.673], [5.349, 2.223, 19.208], [8.477, 2.26, 19.791], [5.168, 3.592, 23.677], [8.307, 6.1, 18.123], [3.42, 3.548, 21.717], [5.212, 9.996, 20.06], [7.137, 10.277, 16.077], [8.67, 6.402, 23.729], [2.125, 5.476, 13.8], [10.363, 1.318, 18.383], [1.862, 4.608, 20.006], [1.579, 9.847, 20.039], [10.421, 8.805, 21.716], [6.922, 8.803, 21.712], [6.899, 3.57, 19.628], [10.422, 7.552, 23.301], [5.172, 6.4, 23.718], [5.18, 7.474, 20.098], [10.423, 3.555, 21.715], [0.412, 9.37, 17.807], [3.423, 7.547, 23.292], [3.422, 8.799, 21.708], [10.423, 2.298, 23.297], [6.924, 0.83, 21.905], [6.923, 2.296, 23.3], [4.988, 0.497, 18.243], [9.79, 1.186, 14.705], [8.673, 1.148, 23.723], [1.672, 10.213, 22.194], [3.422, 2.296, 23.301], [1.7, 10.878, 18.265], [5.156, 4.569, 20.108], [8.671, 8.844, 23.668], [3.429, 8.272, 19.681], [5.171, 8.841, 23.666], [8.674, 3.59, 23.671], [5.171, 4.959, 22.198], [6.923, 6.078, 21.907], [8.672, 4.965, 22.2], [3.332, 1.709, 17.596], [2.726, 9.234, 13.332], [3.438, 9.675, 18.205], [1.674, 8.842, 23.667], [5.173, 10.213, 22.194], [7.034, 10.149, 18.209], [10.386, 8.39, 19.568], [1.674, 6.401, 23.724], [6.183, 8.481, 15.538], [6.917, 3.551, 21.72], [0.654, 8.515, 14.784], [2.056, 5.814, 18.441], [5.327, 0.371, 16.349], [8.119, 8.752, 13.419], [1.04, 1.445, 14.799], [8.537, 4.995, 14.23], [3.259, 4.177, 17.862], [7.428, 4.106, 17.579], [10.288, 8.302, 16.431], [8.423, 1.878, 13.792], [10.403, 4.147, 18.316], [1.461, 2.877, 16.328], [3.198, 8.218, 15.72], [8.402, 6.125, 15.738], [10.117, 8.568, 13.057], [8.598, 0.748, 18.725], [4.247, 3.27, 12.692], [1.908, 1.983, 19.705], [7.615, 7.541, 14.858], [7.984, 1.633, 16.88], [4.957, 5.813, 15.416]]}, "run_times": ["melt and quench of 2 cells with the learned potential PET-MAD, 64 runs (164 atoms): 2,658 to 6,344 s each on 4 vCPUs (AMD EPYC, Intel Xeon).", "r²SCAN relaxation, 128 runs (164 atoms): 89 to 1,094 s each on 16 vCPUs (AMD EPYC, Intel Xeon).", "HSE06 single point, 4 runs (164 atoms): 358 to 728 s each on 16 vCPUs (AMD EPYC, Intel Xeon)."]}